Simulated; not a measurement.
{"formula": "Sc2Zr3Rh2", "space_group": "C2/m", "property": "electric field gradients and quadrupole couplings", "method": {"name": "r²SCAN", "program": "dft", "known_error": "In our tests on 74 crystals, 83 quadrupole couplings of various elements lay typically 10% from the measured ones, and within 25% four times in five, though small ones can be far off."}, "notes": ["The gradients are for atoms at rest. Vzz is the tensor's principal value of largest size. A coupling is the size of eQVzz/h, for the isotope's tabulated quadrupole moment Q (Stone, IAEA, INDC(NDS)-0833, 2021). A site's number counts its element's sites in the structure's order."], "caution": "Some of these results are doubtful; see the notes after them.", "structure": {"cell": {"a": 11.371, "b": 3.437, "c": 8.228, "beta": 114.09}, "sites": [["Sc", "4i", 0.3488, 0, 0.1928], ["Zr", "2a", 0, 0, 0], ["Zr", "4i", 0.116, 0, 0.4463], ["Rh", "4i", 0.3364, 0, 0.7676]], "relaxed_in": "r²SCAN", "starting_structure": "a calculated one from the Alexandria database"}, "values": {"sites": {"Sc": {"Vzz_1e21_V_per_m2": 1.73, "asymmetry": 0.21, "Vzz_axis": "at 85° to its shortest bond (to Rh)", "isotope": "45Sc", "quadrupole_coupling_size_MHz": 9.2, "highest_NQR_line_MHz": 1.96}, "Zr1": {"Vzz_1e21_V_per_m2": 9.97, "asymmetry": 0.43, "isotope": "91Zr", "quadrupole_coupling_size_MHz": 42.4, "highest_NQR_line_MHz": 12.3}, "Zr2": {"Vzz_1e21_V_per_m2": -2.55, "asymmetry": 0.46, "isotope": "91Zr", "quadrupole_coupling_size_MHz": 10.8, "highest_NQR_line_MHz": 3.13}, "Rh": {"Vzz_1e21_V_per_m2": -8.04, "asymmetry": 0.91}}}, "ground_state": {"method": "r²SCAN", "program": "dft", "energy_above_hull_meV_per_atom": 99, "magnetic_order": "none"}, "notes_on_the_results": {"notes": ["At Zr1, Zr2 and Rh, a coarser mesh of k-points may change the gradient by up to a quarter, or by 0.04 × 10²¹ V/m² where it is small.", "Where the asymmetry is near 1, Vzz's sign and axis say little."]}, "run_times": {"this_property": ["r²SCAN single point with electric field gradients, 2 runs (7 atoms): 14 s (1,458 k-points) and 32 s (2,904 k-points) on 16 vCPUs."]}}